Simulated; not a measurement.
{"formula": "Na3Ti2VO6", "space_group": "P-1", "property": "magnetic ground state among collinear orders", "method": {"name": "r²SCAN+U (U = 1.4 eV on Ti and 1 eV on V)", "program": "dft", "known_error": "On oxides and halides with a U in our tests, it told rightly whether a magnet has a net moment or is an antiferromagnet in 158 of 184, missed measured ordered moments by 0.3 μB on average, and gave an order to 10 of 11 that really have none. Its competing phases and elements may have used any of our builds. Put on one zero, their energies agreed within 0.13 meV per atom in nine of ten, but about one magnetic run in fifty ended in another state."}, "notes": ["The moments are spins alone, and a site's is that within a sphere whose radius is about 0.4 of its atom's shortest bond.", "A label such as Ti2 counts that element's sites, in the structure's order.", "In our tests on oxides, the gap in r²SCAN with a U missed measured ones by 0.5 eV on average, and was about as often too wide as too narrow.", "With a U, an order of the d orbitals can distort a crystal far more than it really does."], "caution": "Some of these results are doubtful; see the notes after them.", "values": {"magnetic_order": "antiferromagnetic", "kind_of_order_is_decided_in_this_method": false, "net_moment_μB_per_formula_unit": 0.0, "site_moments_μB": {"Ti2": [0.65, -0.65], "V": [2.07, -2.07]}, "list_of_orders_from_another_structure_or_filling": [{"order": "spins opposed in 1/4 of the Ti–V pairs at 2.98 Å, half of the V–V pairs at 3.04 Å and 3/4 of the Ti–Ti pairs at 3.13 Å", "energy_meV_per_magnetic_atom": -16.0}, {"order": "spins opposed in 1/4 of the Ti–V pairs at 2.98 Å, half of the V–V pairs at 3.04 Å and 1/4 of the Ti–Ti pairs at 3.13 Å", "energy_meV_per_magnetic_atom": -14.5}, {"order": "spins opposed in 3/4 of the Ti–V pairs at 2.98 Å, half of the V–V pairs at 3.04 Å and 3/4 of the Ti–Ti pairs at 3.13 Å", "energy_meV_per_magnetic_atom": -8.2}, {"order": "parallel spins", "energy_meV_per_magnetic_atom": 0}, {"order": "spins opposed in all of the Ti–V pairs at 2.98 Å, none of the V–V pairs at 3.04 Å and all of the Ti–Ti pairs at 3.13 Å", "energy_meV_per_magnetic_atom": 9.4}, {"order": "Ti opposed to V (spins opposed in all of the Ti–V pairs at 2.98 Å, none of the V–V pairs at 3.04 Å and none of the Ti–Ti pairs at 3.13 Å)", "energy_meV_per_magnetic_atom": 12.5}]}, "structure": {"cell": {"a": 6.116, "b": 6.424, "c": 7.066, "alpha": 72.53, "beta": 77.51, "gamma": 89.98}, "sites": [["Na", "2i", 0.0818, 0.3288, 0.1726], ["Na", "2i", 0.2527, 0.9999, 0.4991], ["Na", "2i", 0.4173, 0.6652, 0.8264], ["Ti", "2i", 0.0788, 0.8216, 0.1754], ["Ti", "2i", 0.4168, 0.1714, 0.8269], ["V", "2i", 0.242, 0.5007, 0.4986], ["O", "2i", 0.0077, 0.7458, 0.4677], ["O", "2i", 0.1506, 0.9446, 0.8585], ["O", "2i", 0.1564, 0.3878, 0.8226], ["O", "2i", 0.319, 0.615, 0.1739], ["O", "2i", 0.3306, 0.0539, 0.1401], ["O", "2i", 0.4923, 0.2668, 0.53]], "relaxed_in": "r²SCAN+U (U = 1.4 eV on Ti and 1 eV on V)", "starting_structure": "a calculated one from the Alexandria database"}, "ground_state": {"method": "r²SCAN+U", "program": "dft", "energy_above_hull_meV_per_atom": 0}, "notes_on_the_results": {"notes": ["As its structure relaxed, its spins took another pattern, or gathered on other atoms, than in any order that was first compared. In most such crystals with a gap, another of our runs found a state with parallel spins that lay nearly as low, or lower. So its lead over parallel spins may not measure their coupling, and the kind of order isn't decided.", "By their coarse meshes of k-points, the list's energies can be several meV off.", "The runs in the list of orders had another structure, spin state or filling of the orbitals than the ground state, so their energies don't measure the coupling of its spins.", "The crystal's relaxation began in space group C2/m with 12 atoms in the primitive cell, and didn't keep that symmetry.", "The lowest calculated mixture of competing phases rests on the fitted energy of V, with which that metal's compounds are usually off by 0.1 eV for each of its atoms, and seldom by over 0.3. Alloys and other metal-rich compounds of V are left out in r²SCAN+U, and one of them might lower the mixture.", "Spins are opposed in all of the V–V pairs at 2.96 Å and in none of the Ti2–V pairs at 3.02 Å. The spins form (1 −1 0) layers 2.2 Å apart, two up and two down.", "This is the lowest state found from 15 collinear starts. The list's distances and energies, per magnetic atom, are from rougher runs with fewer k-points, on the structure to which parallel spins first relaxed. The order that ends lowest has none of Ti–V at 2.98 Å, half of V–V at 3.04 Å and all of Ti–Ti at 3.13 Å opposed. With the two compared states relaxed and with the full k-points, this state lies 34 meV per magnetic atom below parallel spins. The list leaves out further states, from −6.0 up. In the list, the states at 0, +9.4 and +12.5 are metals. The atoms that count as magnetic here are half of the Ti and all of the V.", "This order ends lower than any in the list, after a relaxation that shifts atoms by up to 0.08 Å.", "Parallel spins gain 55 meV per magnetic atom by a distortion that changes the crystal's symmetry, to which an opposed order led, and the comparison allows for that.", "The electrons with a U may settle in several states, and this is the lowest that a search found in this cell. The orbitals with a U have less symmetry than the starting structure, and the atoms were free to follow."]}}